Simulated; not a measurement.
{"fragment": "PH3", "formula": "PH3", "face": "tetragonal MoSi₂(110)", "about": "Part of a network of reactions for the thermal atomic layer deposition of MoSi2 on itself. The slab was cut from the crystal at rev-vdW-DF2's lattice (a = 3.215, c = 7.867 Å), and is 6.8 Å thick, with its lowest 50% of atoms held and Mo and Si outermost. In rev-vdW-DF2 its surface energy is 8% above that of the lowest face that was tried, (112), at chemical potentials midway between those of the film's equilibria with its two neighbouring solids. In rev-vdW-DF2's tests of this slab with Cl, CO and an adatom, a finer k-mesh than the energies' moved an energy of adsorption by up to 0.005 eV (0.2%), a wider cell (where the site was the same) by 0.007 eV (0.3%), and more held layers by 0.04 eV (2.1%), where the percentages are of those energies' mean size. The film is taken to be this form of the crystal, though it may grow in another, or be amorphous.", "method": "Plane-wave PAW DFT. rev-vdW-DF2 made the structures and vibrations, from starts that learned potentials proposed, and r²SCAN+rVV10, optB88-vdW and RPBE are single points on those structures. optB88-vdW is close kin to rev-vdW-DF2, so their agreement shows little, and RPBE has no dispersion, so it binds large fragments too weakly. A star marks what is adsorbed. Each fragment is alone in its cell on a clean face, where a film that grows is crowded and rough. Energies are electronic, with no zero-point energy unless they say so. The slab is Mo28Si56, with its lowest 42 atoms held, in a cell of 1.25 nm² by 22.5 Å, with a dipole correction. Its k-mesh is 2×2 shifted for structures and 3×3 for energies, which are extrapolated from a Gaussian smearing of 0.2 eV. Each energy had a search for lower electronic states. rev-vdW-DF2's also tested for a magnet, and the other methods have spin only where it found one. Free molecules and solids were relaxed in rev-vdW-DF2 too, in cells and meshes of their own, and each method has one cutoff for them and the slab. Atoms count as bonded within 1.22 times the sum of their covalent radii plus 0.1 Å, and hollows of different stacking aren't told apart. Wavenumbers are with the slab held still, so by the reduced mass the stretch of a bond to one of its atoms is too low, by up to about half where that atom is much the lighter.", "search": "The learned potential PET-MAD relaxed 32 starts, which were made by docking it at random sites. It then tried 16 changes to the lowest. Another learned potential relaxed 96 more starts. DFT relaxed 3 of the proposed structures.", "known_errors": ["Against 9 binding energies of H, O and small molecules on Ru, Rh and Ir, derived from measurements, the mean absolute error was 0.33 eV (29% of the mean size) in rev-vdW-DF2, 0.49 (43%) in r²SCAN+rVV10, 0.33 (29%) in optB88-vdW and 0.29 (25%) in RPBE. In rev-vdW-DF2, all of them were too strong. RPBE's error is mostly that of NH₃ and two alkanes, which it binds too weakly or not at all. In rev-vdW-DF2, 7 differences between them of over 0.2 eV (0.61 on average) were 25% off, and 100% had the right sign. So rev-vdW-DF2 missed our pass mark (0.2 eV and 25%, with differences under 50% off and 85% right in sign). Trends between faces are barely tested. No measured case had a halogen, a precursor or a large ligand, or was on Mo or a compound.", "A random 75 early fragments were searched again, about three times as hard and from another seed. In rev-vdW-DF2 that found a state over 0.1 eV lower (3% of a mean formation energy) in 6 of them, by at most 0.8 eV. The larger ones among them had had about 50 to 65 starts on PET-MAD, where later ones have 112."], "first_starts_that_became_something_else_on_PET-MAD": {"PH2* + H*": 5, "PH* + 2 H*": 2}, "adsorption_energy_eV": {"reaction": "PH3(g) → PH3*", "rev-vdW-DF2": -1.55, "r²SCAN+rVV10": -1.63, "optB88-vdW": -1.52, "RPBE": -1.01, "range": "0.62 eV, 43% of their mean size (0.11 eV without RPBE)", "signs": "agree"}, "desorption": {"about": "Whole, by detailed balance with an ideal gas, assuming that every collision sticks with no barrier, on 15 sites a nm². It may react sooner. The adsorbate's atoms vibrate harmonically on a rigid slab, with imaginary modes and those under 50 cm⁻¹ raised to that, which understates the entropy of what is loosely bound.", "°C": [200, 300, 400], "rev-vdW-DF2_zero_point_change_on_adsorbing_eV": 0.09, "free_energy_of_adsorption_at_10_Pa_eV": {"rev-vdW-DF2": [-0.39, -0.17, 0.05], "r²SCAN+rVV10": [-0.47, -0.24, -0.02], "optB88-vdW": [-0.36, -0.13, 0.09], "RPBE": [0.15, 0.37, 0.59]}, "log10_rate_constant_per_s": {"rev-vdW-DF2": [-0.1, 2.6, 4.4], "r²SCAN+rVV10": [-0.8, 2.0, 3.9], "optB88-vdW": [0.3, 2.9, 4.7], "RPBE": [5.7, 7.4, 8.5], "range": [6.5, 5.4, 4.6], "range_without_RPBE": [1.1, 0.9, 0.8]}}, "in_rev-vdW-DF2": {"bonded": "P to 1 Mo", "bonds_to_the_slab_Å": {"P1–Mo(s)": [2.46]}, "own_bonds_Å": {"P1–H2": 1.43, "P1–H3": 1.43, "P1–H4": 1.43}, "bader_charge_e": -0.0, "bader_charges_e": {"P1": 1.38, "H2": -0.46, "H3": -0.46, "H4": -0.46}, "work_function_eV": {"clean": 4.45, "with_it": 4.15}, "d_band_centre_of_the_bonded_atoms_when_clean_eV": -0.11, "largest_move_of_a_slab_atom_Å": 0.04, "wavenumbers_cm-1": "57 73 84 260 514 528 1008 1075 1078 2291 2299 2304", "poses_and_their_eV_above_it_on_the_structures_mesh": [["P to 1 Mo", 0.0], ["P to 1 Mo; H to 1 Mo", 0.77]], "structure_Å": "P1 0.00 0.00 2.39; H2 0.33 -1.17 3.13; H3 -1.21 0.29 3.08; H4 0.83 0.90 3.12; Mo(s) 0.02 -0.01 -0.07"}, "run_times": ["a search for a fragment's poses with the learned potential PET-MAD (88 atoms): 205 s on 16 vCPUs (AMD EPYC).", "relaxations with a learned potential, and not DFT (88 atoms): 14 s on one shared H100.", "rev-vdW-DF2 relaxation of a slab, 4 runs (84 to 88 atoms): 23 to 93 s each on 16 vCPUs (AMD EPYC).", "rev-vdW-DF2 single point on a slab, with a search for lower electronic states, 3 runs (84 to 88 atoms): 35 to 324 s each on 16 vCPUs (AMD EPYC, Intel Xeon).", "r²SCAN+rVV10 single point on a slab, with a search for lower electronic states, 2 runs (84 to 88 atoms): 129 to 251 s each on 16 vCPUs (AMD EPYC, Intel Xeon).", "optB88-vdW single point on a slab, with a search for lower electronic states, 2 runs (84 to 88 atoms): 62 to 63 s each on 16 vCPUs (AMD EPYC, Intel Xeon).", "RPBE single point on a slab, with a search for lower electronic states, 2 runs (84 to 88 atoms): 39 to 101 s each on 16 vCPUs (Intel Xeon).", "rev-vdW-DF2 force constants of an adsorbate by finite differences in the DFT code (88 atoms): 367 s on 16 vCPUs (Intel Xeon)."]}